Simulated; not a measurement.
{"material": "amorphous SiO₂/largely crystalline HfO₂ with an oxide layer of 75% Mg and 25% Sc", "family": "dipole layers between amorphous silica and largely crystalline hafnia", "design": {"dopant": "Mg", "codopant": "Sc", "share": 25}, "added_cations_1e14_per_cm2": {"Mg": 5.44, "Sc": 1.81}, "method": "Learned potentials made this structure. NEP89 quenched the two films, and PET-MAD relaxed them, and then, with every mass set to 25 u, melted the middle of the stack at 5000 K, held it at 3200 K for 4.5 ps, cooled it to 1400 K in 9 ps and then to 100 K, and relaxed it. r²SCAN at 500 eV (PAW, Γ point, dipole correction) then relaxed it for up to 12 steps, towards 0.12 eV/Å. Atoms tagged 0 stayed where the potentials put them, and those tagged 2 moved as one body. The undoped stacks' and crystalline oxides' values were calculated beforehand in the DFT code, with the same PAW files. A threshold shift is the vacuum step of a blank, which is the same stack with a layer of HfO₂, less this stack's.", "check_against_measurements": "This method missed its check: for six elements, differences between mean shifts were 0.32 V off, where 0.25 was allowed and predicting no change gives 0.44. That supports a large change's direction, and not its size. The other quantities are unchecked. Measured with Sc alone, in other stacks: −0.05 V for a whole film of its oxide, with fixed charge taken out (Adachi et al., ECS Transactions 11(4), 157, 2007).", "limits": "There is no silicon channel, gate metal or fixed charge, and the layer was put at the interface by hand. The potentials have no explicit long-range electrostatics. PET-MAD's energies favour large dipoles more than r²SCAN's do, so it probably exaggerates differences between layers. The slab's free faces can set its gap. The melt's height is fixed by an assumed volume for each oxide, which the added thickness mostly repeats.", "note": "This is one small glass. Its step scatters from glass to glass by 0.6 to 1.2 V, depending on the layer, so only the mean of many is a prediction. A state's shares are as the DFT code divides it among the atoms, and another division would give other shares.", "zero_of_the_shifts": "The blank only adds HfO₂ to HfO₂, which should shift nothing, yet its vacuum step lies 0.26 ± 0.05 V from that of the stack with no layer, for an unknown cause. So the zero of these shifts is unsure by about that much, and those from the blank were mostly more negative than the measured ones.", "threshold_shift_of_all_cells_V": {"mean": -0.385, "standard_error": 0.079, "cells": 128, "mean_from_the_stack_with_no_layer": -0.121}, "r2SCAN": {"vacuum_step_hafnia_less_silica_eV": -0.846, "slab_gap_eV": 4.154, "highest_filled_state_shares": {"O": 0.95, "Si": 0.0, "Hf": 0.05, "Mg": 0.0, "Sc": 0.0}, "lowest_empty_state_shares": {"O": 0.29, "Si": 0.01, "Hf": 0.29, "Mg": 0.0, "Sc": 0.4}, "threshold_shift_V": -0.995, "largest_force_left_eV_per_angstrom": 0.065, "dopants": {"Mg": {"effective_coordination_number": 4.06, "oxygen_bond_angstrom": 2.022, "share_of_its_oxygens_on_Si": 0.67, "share_of_its_oxygens_on_Hf": 0.62}, "Sc": {"effective_coordination_number": 4.51, "oxygen_bond_angstrom": 2.058, "share_of_its_oxygens_on_Si": 0.56, "share_of_its_oxygens_on_Hf": 0.67}}, "Si_O_Si_bridges": 35, "oxygens_on_one_Si": 26, "O_O_bonds": 0}, "structure_from_the_learned_potentials": {"cell_angstrom": [10.5, 10.5, 28.0], "elements": "O Si O Si O O Si Si O Si O Si O O O O Si O O O O Si Si O O O Si O O O O O Si O O O O Si O O O O Si O O Si Si Si O O O Si O O Si O O O O O O Si Si O O O O O Si Si Si Si O Hf O O Hf O O O Hf Hf O O O Hf O Hf O Hf O O Hf O O O O Hf O O O O O Hf Hf O O Hf Hf O O Hf Hf O Hf O O Hf O O O O O O O O Hf O Hf O Hf O O O O O O Hf O O O Hf Hf Hf Mg Mg Sc O Sc O O Mg Mg O O O O O Mg O Mg", "tags": "00111000011111000101011110011001010101110110101111110011011000000000001111222222211212111121222212111111212122222222212111122221112212121111211111111111111111111", "positions_angstrom": [[10.264, 2.8, 5.279], [2.263, 7.018, 6.824], [7.219, 6.2, 13.872], [5.337, 1.695, 15.108], [2.993, 6.718, 11.024], [3.798, 2.827, 8.069], [10.419, 5.594, 7.319], [8.931, 3.667, 5.788], [3.517, 6.931, 5.821], [6.914, 7.747, 13.54], [4.217, 0.883, 9.912], [4.068, 2.53, 9.642], [5.42, 3.282, 10.067], [4.235, 8.778, 9.751], [2.628, 7.058, 8.404], [5.298, 7.05, 7.644], [6.586, 6.3, 8.237], [9.318, 1.868, 12.235], [7.691, 7.498, 8.302], [8.801, 6.92, 10.634], [1.378, 5.684, 6.64], [0.14, 0.95, 12.457], [8.352, 9.113, 17.123], [9.166, 2.492, 9.769], [0.643, 0.404, 10.909], [4.754, 1.205, 6.127], [3.985, 2.627, 6.464], [10.222, 4.233, 11.602], [5.686, 2.741, 13.954], [5.816, 10.239, 8.098], [1.142, 0.468, 5.909], [6.752, 9.556, 17.201], [9.658, 3.0, 8.349], [6.504, 10.073, 10.566], [2.437, 2.69, 5.916], [0.759, 7.43, 12.541], [10.167, 6.987, 8.096], [6.169, 4.5, 10.847], [5.394, 4.965, 12.155], [3.18, 9.946, 12.455], [7.506, 3.908, 5.002], [1.608, 8.61, 10.288], [5.254, 10.078, 9.636], [3.308, 9.922, 7.219], [1.434, 1.863, 12.955], [5.055, 7.336, 6.057], [0.523, 9.671, 9.801], [9.08, 7.532, 9.178], [6.355, 5.692, 9.726], [4.973, 0.268, 14.502], [9.493, 9.092, 9.659], [2.246, 6.731, 12.469], [1.452, 8.335, 6.316], [1.031, 9.946, 8.316], [2.941, 7.815, 9.815], [2.453, 8.943, 17.966], [5.306, 8.948, 5.834], [2.814, 2.79, 10.636], [7.639, 3.927, 11.358], [5.923, 6.235, 5.192], [10.247, 4.506, 8.501], [1.723, 9.815, 6.894], [6.281, 4.722, 5.763], [6.855, 5.044, 7.252], [4.933, 3.802, 5.835], [8.547, 2.899, 7.171], [9.44, 5.187, 6.098], [0.447, 2.175, 7.764], [0.943, 2.064, 6.195], [4.836, 10.209, 6.792], [2.241, 9.249, 16.389], [9.055, 3.16, 11.256], [0.743, 7.496, 19.116], [4.351, 9.059, 13.614], [0.68, 6.306, 22.935], [0.675, 8.747, 22.996], [9.43, 2.359, 22.574], [2.426, 6.355, 20.976], [4.176, 6.304, 22.933], [2.427, 1.107, 20.992], [2.426, 7.601, 22.565], [3.747, 3.958, 17.167], [2.339, 5.658, 17.257], [9.426, 9.08, 21.183], [2.041, 5.188, 13.015], [5.929, 2.359, 22.574], [4.219, 0.171, 19.214], [5.905, 5.843, 18.779], [7.598, 4.319, 15.532], [10.196, 8.367, 14.152], [5.924, 6.359, 20.975], [9.617, 2.686, 17.531], [0.679, 4.942, 21.458], [2.427, 3.825, 21.177], [7.678, 8.748, 22.998], [0.678, 3.504, 22.993], [8.714, 8.3, 15.7], [9.427, 7.603, 22.567], [7.79, 10.235, 19.458], [9.274, 10.404, 17.206], [2.035, 0.38, 16.443], [8.332, 8.397, 13.034], [4.014, 5.105, 19.224], [9.208, 0.998, 18.893], [4.177, 10.194, 21.474], [6.524, 1.668, 16.241], [9.43, 6.355, 20.979], [8.393, 6.118, 15.693], [7.678, 10.195, 21.477], [5.929, 3.83, 21.179], [7.678, 1.062, 22.951], [2.428, 2.357, 22.574], [0.677, 10.194, 21.475], [9.431, 3.825, 21.175], [7.681, 4.942, 21.456], [0.681, 1.06, 22.951], [4.175, 8.746, 22.994], [7.481, 3.088, 17.146], [4.178, 1.06, 22.95], [5.713, 4.056, 17.672], [4.006, 2.287, 15.94], [1.141, 8.411, 15.556], [1.664, 3.767, 15.71], [5.928, 9.084, 21.187], [7.681, 3.504, 22.989], [5.928, 1.111, 20.992], [5.926, 7.602, 22.565], [4.622, 7.486, 18.454], [5.414, 8.252, 16.74], [7.478, 2.153, 18.868], [4.177, 4.941, 21.458], [2.426, 9.08, 21.183], [9.76, 5.486, 17.077], [9.428, 1.106, 20.993], [8.563, 7.925, 18.192], [7.676, 6.307, 22.929], [5.862, 8.173, 12.394], [2.418, 0.676, 18.614], [0.564, 4.866, 19.309], [0.634, 0.242, 19.336], [4.177, 3.502, 22.99], [0.632, 3.97, 17.53], [2.58, 6.917, 18.884], [9.608, 6.463, 18.944], [6.12, 0.688, 19.035], [1.602, 3.661, 11.916], [5.795, 4.649, 14.058], [6.078, 8.258, 14.829], [2.375, 5.648, 15.035], [7.763, 5.27, 19.29], [3.168, 7.283, 13.695], [2.727, 0.909, 11.397], [7.614, 8.721, 11.198], [9.823, 6.312, 14.307], [4.192, 5.029, 15.412], [10.402, 10.236, 13.449], [2.312, 2.716, 18.124], [3.687, 8.812, 15.729], [2.181, 1.897, 15.101], [6.559, 6.587, 16.929], [9.707, 6.071, 12.207]]}, "structure_after_r2SCAN": {"cell_angstrom": [10.5, 10.5, 28.0], "elements": "O Si O Si O O Si Si O Si O Si O O O O Si O O O O Si Si O O O Si O O O O O Si O O O O Si O O O O Si O O Si Si Si O O O Si O O Si O O O O O O Si Si O O O O O Si Si Si Si O Hf O O Hf O O O Hf Hf O O O Hf O Hf O Hf O O Hf O O O O Hf O O O O O Hf Hf O O Hf Hf O O Hf Hf O Hf O O Hf O O O O O O O O Hf O Hf O Hf O O O O O O Hf O O O Hf Hf Hf Mg Mg Sc O Sc O O Mg Mg O O O O O Mg O Mg", "tags": "00111000011111000101011110011001010101110110101111110011011000000000001111222222211212111121222212111111212122222222212111122221112212121111211111111111111111111", "positions_angstrom": [[10.264, 2.8, 5.279], [2.263, 7.018, 6.824], [7.476, 5.97, 13.737], [5.68, 1.401, 14.837], [3.071, 6.646, 10.948], [3.798, 2.827, 8.069], [10.419, 5.594, 7.319], [8.931, 3.667, 5.788], [3.517, 6.931, 5.821], [7.092, 7.507, 13.444], [4.245, 0.839, 9.898], [4.082, 2.485, 9.632], [5.442, 3.23, 10.038], [4.268, 8.751, 9.742], [2.628, 7.058, 8.404], [5.298, 7.05, 7.644], [6.586, 6.3, 8.237], [9.35, 1.775, 12.232], [7.691, 7.498, 8.302], [8.829, 6.818, 10.585], [1.378, 5.684, 6.64], [0.17, 0.841, 12.44], [8.558, 8.741, 16.998], [9.16, 2.441, 9.747], [0.648, 0.35, 10.882], [4.754, 1.205, 6.127], [3.985, 2.627, 6.464], [10.241, 4.126, 11.568], [5.955, 2.484, 13.696], [5.816, 10.239, 8.098], [1.142, 0.468, 5.909], [6.956, 9.198, 17.105], [9.658, 3.0, 8.349], [6.525, 10.033, 10.578], [2.437, 2.69, 5.916], [0.866, 7.29, 12.434], [10.167, 6.987, 8.096], [6.191, 4.444, 10.818], [5.43, 4.899, 12.133], [3.252, 9.806, 12.448], [7.506, 3.908, 5.002], [1.645, 8.591, 10.275], [5.284, 10.05, 9.636], [3.308, 9.922, 7.219], [1.502, 1.708, 12.899], [5.055, 7.336, 6.057], [0.532, 9.622, 9.789], [9.082, 7.497, 9.172], [6.38, 5.649, 9.712], [5.304, -0.015, 14.223], [9.503, 9.042, 9.674], [2.331, 6.566, 12.392], [1.452, 8.335, 6.316], [1.031, 9.946, 8.316], [2.973, 7.794, 9.805], [2.784, 8.533, 17.758], [5.306, 8.948, 5.834], [2.828, 2.701, 10.622], [7.649, 3.844, 11.358], [5.923, 6.235, 5.192], [10.247, 4.506, 8.501], [1.723, 9.815, 6.894], [6.281, 4.722, 5.763], [6.855, 5.044, 7.252], [4.933, 3.802, 5.835], [8.547, 2.899, 7.171], [9.44, 5.187, 6.098], [0.447, 2.175, 7.764], [0.943, 2.064, 6.195], [4.836, 10.209, 6.792], [2.459, 8.941, 16.226], [9.062, 3.067, 11.252], [1.062, 7.097, 18.924], [4.518, 8.826, 13.45], [1.064, 5.772, 22.665], [1.059, 8.214, 22.726], [9.813, 1.826, 22.303], [2.809, 5.821, 20.706], [4.559, 5.771, 22.663], [2.81, 0.573, 20.722], [2.81, 7.067, 22.295], [4.091, 3.587, 16.957], [2.653, 5.306, 17.049], [9.81, 8.546, 20.913], [2.136, 5.018, 12.897], [6.312, 1.826, 22.304], [4.594, -0.3, 18.94], [6.256, 5.419, 18.524], [7.891, 4.035, 15.354], [10.336, 8.197, 14.06], [6.307, 5.825, 20.705], [9.978, 2.267, 17.289], [1.063, 4.408, 21.188], [2.81, 3.291, 20.906], [8.061, 8.214, 22.728], [1.061, 2.97, 22.722], [8.815, 8.022, 15.51], [9.81, 7.069, 22.296], [8.224, 9.719, 19.182], [9.569, 9.975, 16.967], [2.299, 0.07, 16.301], [8.48, 8.215, 12.931], [4.374, 4.637, 18.958], [9.592, 0.576, 18.626], [4.561, 9.66, 21.204], [6.927, 1.332, 15.895], [9.813, 5.821, 20.709], [8.654, 5.846, 15.595], [8.062, 9.662, 21.206], [6.312, 3.296, 20.909], [8.062, 0.528, 22.681], [2.811, 1.823, 22.304], [1.061, 9.66, 21.205], [9.814, 3.292, 20.904], [8.064, 4.408, 21.185], [1.064, 0.526, 22.681], [4.559, 8.212, 22.724], [7.842, 2.702, 16.901], [4.562, 0.526, 22.68], [6.069, 3.636, 17.42], [4.36, 1.93, 15.726], [1.305, 8.163, 15.43], [2.026, 3.413, 15.497], [6.312, 8.55, 20.916], [8.064, 2.97, 22.719], [6.311, 0.577, 20.722], [6.31, 7.068, 22.295], [4.921, 7.073, 18.354], [5.558, 7.945, 16.626], [7.815, 1.65, 18.567], [4.56, 4.407, 21.187], [2.81, 8.546, 20.913], [10.12, 5.076, 16.831], [9.812, 0.572, 20.723], [8.832, 7.402, 17.887], [8.059, 5.773, 22.659], [6.045, 7.936, 12.275], [2.791, 0.318, 18.435], [0.931, 4.432, 19.061], [1.006, -0.194, 19.072], [4.56, 2.969, 22.72], [0.973, 3.558, 17.271], [2.903, 6.51, 18.686], [9.977, 6.018, 18.696], [6.515, 0.154, 18.743], [1.595, 3.507, 11.881], [6.1, 4.385, 13.926], [6.206, 7.955, 14.714], [2.686, 5.343, 14.878], [8.124, 4.788, 18.985], [3.304, 7.056, 13.597], [2.769, 0.784, 11.382], [7.653, 8.668, 11.176], [10.018, 6.126, 14.189], [4.504, 4.72, 15.239], [10.46, 10.104, 13.403], [2.666, 2.338, 17.914], [3.904, 8.587, 15.527], [2.489, 1.546, 14.923], [6.737, 6.274, 16.71], [9.731, 5.964, 12.149]]}, "run_times": ["melt and quench of 2 cells with the learned potential PET-MAD, 64 runs (161 atoms): 1,972 to 5,791 s each on 4 vCPUs (AMD EPYC, Intel Xeon).", "r²SCAN relaxation, 128 runs (161 atoms): 85 to 767 s each on 16 vCPUs (AMD EPYC, Intel Xeon).", "HSE06 single point, 4 runs (161 atoms): 411 to 1,130 s each on 16 vCPUs (AMD EPYC, Intel Xeon)."]}